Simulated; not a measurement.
{"formula": "Ga2Se2S", "space_group": "I4_1md", "property": "band gap", "method": {"name": "HSE06, without phonons or spin–orbit coupling, but for the values that name the coupling", "program": "dft", "known_error": "In our tests on 150 semiconductors to which it gave 1 to 4 eV, HSE06 missed the measured gap by 0.3 eV on average, and was up to about 1 eV too narrow in ionic ones."}, "notes": ["In our tests on 16 gaps under 4 eV, HSE06 with the coupling was 0.2 eV narrower than measured on average, and it can be 1 eV narrower in an ionic crystal."], "caution": "The crystal's structure or ground state is in some doubt; see the notes after the results.", "values": {"band_gap_eV": 2.89, "gap_type": "direct", "valence_top_at": "Γ", "conduction_bottom_at": "Γ", "least_direct_gap_eV": 2.89, "band_gap_with_spin_orbit_eV": 2.84}, "structure": {"cell": {"a": 6.964, "c": 11.12}, "sites": [["Ga", "8b", 0, 0.2374, 0], ["Se", "8b", 0, 0.2436, 0.2167], ["S", "4a", 0, 0, 0.6353]], "relaxed_in": "r²SCAN+rVV10", "starting_structure": "a calculated one from the Alexandria database"}, "ground_state": {"method": "r²SCAN+rVV10", "program": "dft", "energy_above_hull_meV_per_atom": 54, "band_gap_eV": 2.34, "magnetic_order": "none"}, "notes_on_the_results": {"notes": ["The gap with spin–orbit coupling is HSE06's, less the 0.05 eV that the coupling takes from the gap in r²SCAN on this structure.", "The remaining notes are on the crystal's structure and ground state.", "Another structure of this formula, one from OQMD in space group Cc, lies 50 meV per atom below the crystal."]}, "run_times": {"this_property": ["HSE06 single point with band energies (10 atoms, 32 k-points, bands at 3 k-points): 23 s on 16 vCPUs (Intel Xeon).", "r²SCAN single point, 2 runs (10 atoms): 10 s (32 k-points) and 11 s (144 k-points) on 4 vCPUs.", "r²SCAN single point with band energies, 4 runs (10 atoms, 32 k-points): from 7 s (bands at 5 k-points) to 22 s (bands at 42 k-points) on 4 vCPUs, summing to 59 s.", "r²SCAN+SOC single point with band energies (10 atoms, 32 k-points, with a search for the band edges over many further k-points): 44 s on 16 vCPUs (Intel Xeon).", "Together these used 23 vCPU-minutes.", "Of these, the runs added for a study of the band edges with spin–orbit coupling (methods run: r²SCAN, r²SCAN+SOC) used 17 vCPU-minutes.", "A calculation may also rest on runs that weren't added for it."]}}